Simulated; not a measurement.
{"formula": "NaTl2AsCl6", "space_group": "R-3", "property": "effective masses", "method": {"name": "r²SCAN+rVV10 without spin–orbit coupling or phonons, as the bare bands' conductivity masses, averaged over each edge's carriers at 300 K", "program": "The DFT code and BoltzTraP2 26.3.1", "known_error": "We have no test on bands as narrow as its holes', whose masses depend strongly on the functional, and whose real carriers often hop as small polarons, while in our tests the electrons' masses of 12 semiconductors were 8% off HSE06's."}, "notes": ["A carrier's mass is the harmonic mean over directions.", "The distance to the next band is the least at one k-point, among the states within 0.1 eV of the edge.", "Spin–orbit coupling on its heavy atoms can change the masses markedly.", "Coordinates of k are in the reciprocal axes of the conventional cell.", "The remaining notes are on the crystal's structure and ground state.", "Without spin–orbit coupling, the gap in r²SCAN+rVV10 of a halide of Tl or Pb is typically about 10% too narrow."], "values": {"electron_mass_mₑ": 0.8, "electron_masses_by_direction_mₑ": {"in the ab plane": 0.96, "along c": 0.6}, "electron_density_of_states_mass_mₑ": 1.8, "effective_density_of_conduction_states_at_300_K_per_cm3": 6.1e+19, "conduction_bottom_at": "zone-boundary point k = (0.5, 0, 0.5)", "distance_to_the_next_conduction_band_eV": 0.48, "hole_mass_mₑ": 4.1, "hole_masses_by_direction_mₑ": {"in the ab plane": 8.0, "along c": 2.1}, "hole_density_of_states_mass_mₑ": 11, "effective_density_of_valence_states_at_300_K_per_cm3": 9.7e+20, "valence_top_at": "near k = (0.17, 0.17, 1.5)", "distance_to_the_next_valence_band_eV": 0.39}, "structure": {"cell": {"a": 7.335, "c": 17.059}, "sites": [["Na", "3a", 0, 0, 0], ["Tl", "6c", 0, 0, 0.2542], ["As", "3b", 0, 0, 0.5], ["Cl", "18f", 0.0206, 0.4465, 0.25]], "relaxed_in": "r²SCAN+rVV10", "starting_structure": "a calculated one from the Alexandria database"}, "ground_state": {"method": "r²SCAN+rVV10", "program": "dft", "energy_above_hull_meV_per_atom": 30, "magnetic_order": "none"}, "run_times": {"this_property": ["r²SCAN+rVV10 single point with band energies, 2 runs (10 atoms, 50 k-points): 9 s (bands at 40 k-points) and 12 s (bands at 1 k-point) on 4 vCPUs (Intel Xeon).", "r²SCAN+rVV10 single point with band energies, 4 runs (10 atoms, 50 k-points): from 7 s (bands at 262 k-points) to 19 s (bands at 320 k-points) on 16 vCPUs, summing to 56 s.", "BoltzTraP2, band interpolation and Boltzmann transport (10 atoms, 5 bands, 552 irreducible k-points): 4 s on 4 vCPUs (AMD EPYC).", "Together these used 17 vCPU-minutes."]}}